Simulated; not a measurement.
{"formula": "LaPtAu", "space_group": "Pmma", "property": "optical response and colour of a metal", "method": {"name": "r²SCAN", "program": "dft", "known_error": "In our tests on 21 metals, its reflectance near 633 nm missed the measured one by 4 percentage points in the median, but by 19 to 28 in copper, TiN and AuAl₂, and in an earlier test by 38 in VN."}, "notes": ["The spectrum is that of independent particles, without local fields or spin–orbit coupling. The free electrons' damping isn't calculated, but taken as 0.1 eV. The transitions between bands are smeared by 0.1 eV, and their lifetimes, which would smooth peaks and dips, are left out.", "A reflectance is a flat surface's at normal incidence, and the colour is that of its mirror reflection in daylight. They and ε are means over polarisations. The film is free-standing and has that mean ε, and the sunlight is AM1.5G. The sphere is far smaller than the wavelength, and a value for a range is a mean over photon energy. The dip is the lowest clear local minimum from 390 to 750 nm, and its place is only rough.", "r²SCAN puts the filled d bands of Au too high, so any transitions from them begin too low, in a true metal by some tenths of an eV. r²SCAN misplaces the f levels of La, so the transitions from or to them are unreliable.", "The lowest plasmon is taken as the first energy at which ε₁ rises through zero with an ε₂ under 2, or under 5 if that zero is sharp. The strongest peak of energy loss can lie far higher. Over 8 eV ε₁ often grazes zero, so the plasmon can be many eV wide, and another zero could have counted. Its energy hasn't been tested against measurement."], "caution": "The crystal's structure or ground state is in some doubt; see the notes after the results.", "values": {"unscreened_plasma_energy_of_free_electrons_eV": 3.3, "least_unscreened_plasma_energy_over_polarisations_eV": 3.23, "polarisation_of_plasmon_and_onset": "none, as they are those of the mean ε", "lowest_plasmon_eV": 11.36, "interband_onset_eV": null, "reflectance_percent": {"450 nm": 43, "550 nm": 41, "633 nm": 47, "650 nm": 49}, "permittivity_at_633_nm": {"ε1": -0.17, "ε2": 14}, "dip_in_reflectance": {"wavelength_nm": 510, "reflectance_percent": 40}, "interband_ε2": {"0.5 eV": 44, "0.75 eV": 37, "1 eV": 33, "1.25 eV": 27, "1.5 eV": 21, "2 eV": 13, "3 eV": 15, "5 eV": 8.9}, "plasmonic_quality_−ε1/ε2_at_633_nm": 0.01, "colour_CIELAB": {"L*": 71, "a*": 5, "b*": -1, "C*": 5}, "sunlight_absorbed_by_an_opaque_piece_percent": 47, "daylight_through_a_10_nm_film_percent": 35, "width_of_hyperbolic_range_eV": 0.0, "absorption_of_a_small_sphere_in_water_um2_per_um3": {"400 to 700 nm": 15, "700 to 1350 nm": 6.4}, "mean_interband_ε2_from_800_to_2500_nm": 32}, "structure": {"cell": {"a": 13.365, "b": 3.955, "c": 7.761}, "sites": [["La", "2e", 0.25, 0, 0.1839], ["La", "4i", 0.0553, 0, 0.7542], ["Pt", "2e", 0.25, 0, 0.5624], ["Pt", "4j", 0.0937, 0.5, 0.0703], ["Au", "2f", 0.25, 0.5, 0.8226], ["Au", "4j", 0.1096, 0.5, 0.438]], "relaxed_in": "r²SCAN", "starting_structure": "a calculated one from the Alexandria database"}, "ground_state": {"method": "r²SCAN", "program": "dft", "energy_above_hull_meV_per_atom": 23, "magnetic_order": "none"}, "notes_on_the_results": {"notes": ["The free electrons' plasma energy is 3.30 eV (3.2 along a, 3.4 along b and 3.3 along c). The mean ε₁ first rises through zero at 1.97 eV, but with an ε₂ of 13 that is too damped to count as a plasmon. The lowest zero that is sharp, or has little loss, is the plasmon at 11.36 eV.", "Up to 8 eV, the mean ε₂ of the transitions between bands has a local peak of 15 at 3.0 eV. It is already over 1 at 0.3 eV, the lowest energy that is looked at, so no onset is given. A clear window, in which it stays under 1 just above the plasmon, is looked for only where the plasmon lies under 5 eV.", "At 633 nm, by axis, ε is −2.8 + 16i along a, 2.0 + 12i along b and 0.22 + 13i along c. Depending on the polarisation, it reflects 53% along a, 43% along b and 46% along c, a contrast of 11 points by the unrounded values.", "The absorption of a small sphere of it in water has no strong, clear peak between 0.5 and 5 eV, but rises to 58 μm² per μm³ by 5 eV. The sphere's plasmon needs ε₁ near −3.5 and a small ε₂.", "From 3.92 eV to 4.86 eV, ε₁ is negative for one polarisation and positive for another, and that is the widest of several such stretches. But to count as hyperbolic it has to be larger in size than ε₂ in both, and no such range is 0.05 eV wide. Within that stretch it comes nearest at 4.24 eV, where ε is −2.3 + 11i along a, 1.0 + 9.8i along b and −0.19 + 9.6i along c.", "The remaining notes are on the crystal's structure and ground state.", "The crystal lies 23 meV per atom above another structure of this formula, one from our own calculations in space group Pnma."]}, "run_times": {"this_property": ["r²SCAN single point with independent-particle optics (18 atoms, 162 k-points, 365 bands, k·p interpolation between the k-points): 3.1 min on 16 vCPUs (Intel Xeon)."]}}